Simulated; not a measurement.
{"formula": "Sr2FeO3F", "space_group": "P4/nmm", "property": "lattice thermal conductivity", "of": {"temperature_K": 600}, "method": {"name": "the phonons' Boltzmann equation by relaxation times, with three-phonon and isotope scattering but none by spins, and wave-like tunnelling between branches, on forces from r²SCAN+U", "program": "The DFT code and phono3py 4.13, with our own scripts for the force constants", "known_error": "In our tests near 300 K, some in PBEsol, crystals that were too anharmonic for this method or had imaginary modes came out at 0.3 to 4 times the measured value."}, "notes": ["An element's sites are numbered in the order in which the structure lists them.", "The remaining notes are on the crystal's structure and ground state.", "In our tests on oxides, the gap in r²SCAN with a U missed measured ones by 0.5 eV on average, and was about as often too wide as too narrow.", "r²SCAN+U can choose the wrong magnetic order, or give one to a crystal that really has none."], "caution": "Some of these results are doubtful; see the notes after them.", "structure": {"origin_choice": 2, "cell": {"a": 3.865, "c": 13.154}, "sites": [["Sr", "2c", 0.25, 0.25, 0.1045], ["Sr", "2c", 0.25, 0.25, 0.3771], ["Fe", "2c", 0.25, 0.25, 0.7719], ["O", "2c", 0.25, 0.25, 0.9174], ["O", "4f", 0.75, 0.25, 0.2544], ["F", "2c", 0.25, 0.25, 0.5658]], "relaxed_in": "r²SCAN+U (U = 2.5 eV on Fe)", "starting_structure": "a measured one from the Crystallography Open Database"}, "values": {"conductivity_W_per_m_K": null}, "ground_state": {"method": "r²SCAN+U", "program": "dft", "energy_above_hull_meV_per_atom": 3, "magnetic_order": "antiferromagnetic"}, "notes_on_the_results": {"notes": ["The conductivity isn't settled, since the fitted force constants give imaginary phonons, among them one of 4i cm⁻¹ at M (in the Brillouin zone of P4/nmm), moving the atoms mostly perpendicular to c, with 64% of its kinetic energy on F, 21% on Sr (20% on Sr2) and 14% on O, which may be the fit's error or a real instability.", "With the imaginary modes simply left out, phono3py gives 1.4 W/(m K) at 600 K, as a mean over directions, with principal values from 0.89 to 1.6. That is by relaxation times and tunnelling, and without four-phonon scattering. It may be far off, and counts as no value. In our test in DFT, five real crystals with modes of up to 110i cm⁻¹ came out at 0.3 to 1.9 times their measured conductivities.", "The forces are those of the antiferromagnetic state that was calculated, at 0 K. Its spins then have less symmetry than the crystal, so the fit averages the force constants over their domains, and misses the harmonic forces by 0.9%. Heat that the spins carry is left out, and so is their scattering of phonons. That scattering would lower the lattice's part, above all where the spins are disordered. In our test at 300 K, MnF₂, MnO and MnTe, and NiO and Fe₂O₃ with a U, came out at 0.7 to 1.4 times their measured conductivities, but Cr₂O₃ at 3.4 times.", "Its harmonic spectrum, by frozen waves, leaves it unsettled whether any mode is imaginary. The lowest came out at 9i cm⁻¹ at M."]}, "run_times": {"this_property": ["Drawing of randomly displaced supercells: 2 s on 4 vCPUs (AMD EPYC).", "r²SCAN+U single point, 42 runs (spin-polarised): from 11 s (84 atoms, 2 k-points) to 2.5 min (140 atoms, 2×2×2 k-mesh) on 16 vCPUs (AMD EPYC), summing to 27 min.", "PBEsol+U single point (28 atoms, 32 k-points, spin-polarised): 18 s on 4 vCPUs (AMD EPYC).", "PBEsol+U single point (28 atoms, 100 k-points, spin-polarised): 13 s on 16 vCPUs (AMD EPYC).", "PBEsol+U relaxation (28 atoms, 32 k-points, spin-polarised, 8 steps): 16 s on 16 vCPUs (AMD EPYC).", "PBEsol+U single point with band energies, 2 runs (28 atoms, 100 k-points, spin-polarised): 15 s (bands at 12 k-points) and 24 s (bands at 39 k-points) on 16 vCPUs (AMD EPYC).", "PBEsol+U DFPT permittivity and Born charges with their ground state (28 atoms, 36 k-points, 48-point k-mesh for the field's response in a reduced basis, spin-polarised): 4.3 min on 16 vCPUs (AMD EPYC).", "phono3py, harmonic phonons, after a fit of force constants to given forces (14 atoms, 507 q-points): 33 s on 16 vCPUs (AMD EPYC).", "phono3py, phonon Boltzmann transport by relaxation times with three-phonon scattering, after a fit of force constants to given forces (14 atoms, 507 q-points): 88 s on 16 vCPUs (AMD EPYC).", "Together these used 9.3 vCPU-hours."]}}